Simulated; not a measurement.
{"formula": "Cr2Rh3Ir4", "space_group": "C2/m", "property": "altermagnetism and spin splitting", "method": {"name": "r²SCAN", "program": "dft", "known_error": "Its classing of a given order agreed with a second analysis for all 137 antiferromagnets in our tests, so it is as sure as the calculated order and structure."}, "notes": ["The values leave out spin–orbit coupling.", "The remaining notes are on the crystal's structure and ground state.", "r²SCAN puts the magnetic metals Cr, Fe and Co too low in energy beside many of their compounds, so one that has been made can seem unstable, most of all where that element is among its competing phases.", "r²SCAN can give a metal moments that are too large, or that the real one lacks, and can choose the wrong order."], "structure": {"cell": {"a": 8.493, "b": 3.81, "c": 8.065, "beta": 108.51}, "sites": [["Cr", "4i", 0.3349, 0, 0.7812], ["Rh", "2a", 0, 0, 0], ["Rh", "4i", 0.3314, 0, 0.4454], ["Ir", "4i", 0.0029, 0, 0.6669], ["Ir", "4i", 0.3357, 0, 0.1111]], "relaxed_in": "r²SCAN", "starting_structure": "a calculated one from the Alexandria database"}, "values": {"is_altermagnet": false, "largest_spin_moment_within_a_sphere_μB": 2.51}, "ground_state": {"method": "r²SCAN", "program": "dft", "energy_above_hull_meV_per_atom": 50, "magnetic_order": "antiferromagnetic"}, "notes_on_the_results": {"notes": ["In the calculated order, spins are parallel out to 3.81 Å, and opposed in all of the Cr–Cr pairs at 4.63 Å and in all at 4.65 Å. The real crystal's pattern can be another.", "It isn't an altermagnet, since a translation takes one spin's atoms to the other's, which makes the two spins' bands the same at every k-point. None of the orders that were searched is one."]}}